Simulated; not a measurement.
{"material": "ZrC on β-Ga₂O₃(010)", "family": "contacts to zinc oxide and gallium oxide", "design": {"semiconductor": "beta-Ga2O3", "face": "(010)", "contact": "ZrC"}, "name": "ZrC on β-Ga₂O₃(010)", "semiconductor": "beta-Ga2O3", "semiconductor_face": "(010)", "contact": "ZrC", "contact_structure": "rock salt", "contact_space_group": "Fm-3m", "spin": "none, so any magnetic order is left out", "terminating_element": null, "segregated_element": null, "method": "Periodic cells of alternating semiconductor and contact, each with two interfaces and its own orientation of the contact, which takes the strain. The learned potential PET-MAD chose each cell's endings and arrangement. The DFT code then relaxed all but the semiconductor's middle in r²SCAN (PAW, 480 eV). A barrier joins r²SCAN's Fermi level to the bulk's HSE06 band edges through the electrostatic potential in that middle. It and the interface energy are means of the cell's two interfaces. The interface energy is against the bulk semiconductor and the strained contact, whose strain energy is the learned potential's, at the chemical potentials given, which are in the middle of any range that is left free, and against the pure element for any added atoms. That with no reservoir has each cell at the potentials that favour it least, of those that the two crystals allow. A relaxation has settled once its forces are under 0.12 eV/Å and the next step promises under 0.03 eV, or once they are under 0.35 eV/Å and two steps have gained under 0.03 eV.", "check_against_measurements": {"summary": "This method failed its comparison with measurements on such contacts. Against published electron barriers of 28 contacts on ZnO and β-Ga₂O₃, it was 0.57 eV off (root mean square), and 0.28 eV too low on average. The difference between two contacts was 0.75 eV off, which is worse than the 0.25 eV of predicting none, as it makes barriers vary with the metal far more than measured ones do. Compounds and interface energies are unchecked. That comparison came before the search was made to favour stoichiometric faces, and a rerun of most of its cases was still worse than predicting none. The calculated gaps of ZnO and β-Ga₂O₃ are only 2.50 and 4.19 eV, against a measured 3.35 (as quoted in Allen's thesis, University of Canterbury, 2008) and 4.88 (as quoted by Mock et al., Physical Review B 96, 245205, 2017), so hole barriers are probably too low. So these values are this method's, and aren't known to be a real contact's.", "properties": {}}, "notes": ["every interface is clean and at 0 K; the search lets the outer 3 to 4 Å of each crystal mix, which for a reactive metal can take up most or all of the contact, as that may be only 11 Å thick", "the search is short and can miss the lowest arrangement, and the barriers have no image lowering or band bending", "the k-mesh is shifted to leave out the zone's centre, so states at a band's very edge aren't sampled; a negative barrier means that the Fermi level lies in the band, and its size is rough", "in choosing the cells, any more or less O than a stoichiometric face has was priced at whichever end of the semiconductor's range of chemical potentials favours it least"], "caution": "Some of these results are doubtful; see the notes after them.", "electron_barrier_eV": 0.23, "hole_barrier_eV": 3.96, "hse06_band_gap_eV": 4.19, "interface_energy_J_per_m2": -1.8, "interface_energy_with_no_reservoir_J_per_m2": 0.39, "values_are": "means over the cells", "cells_without_a_result": 0, "barrier_standard_error_eV": 0.27, "barrier_standard_error_is": "from the 0.27 eV by which such a contact's cells usually scatter", "chemical_potentials_against_the_elements_eV": {"Ga": -2.61, "O": -1.74, "Zr": -1.07, "C": -1.07}, "cells": [{"contact_face": "(111)", "contact_strains_percent": [2.1, 0.7], "area_angstrom2": 69.1, "formula": "C35Ga56O90Zr43", "electron_barrier_eV": 0.23, "hole_barrier_eV": 3.96, "interface_energy_J_per_m2": -1.8, "rough_electron_barriers_at_the_semiconductors_upper_and_lower_faces_from_the_field_in_its_middle_eV": [0.31, 0.14], "depth_of_the_deepest_atom_whose_bonding_differs_from_the_bulks_angstrom": 4.7, "k_mesh": [6, 2, 1], "largest_force_eV_per_angstrom": 0.089, "relaxation_settled": true, "thickest_mixed_layer_angstrom": 1.5, "contact_atoms": 78, "contact_atoms_over_3.6_angstrom_from_the_semiconductors": 49, "structure_from_the_learned_potential": {"lattice_angstrom": [[5.808, 0.0, 0.0], [2.884, 11.902, 0.0], [-2.339, -1.461, 39.099]], "species": ["Zr", "Zr", "Zr", "Zr", "Zr", "Zr", "Zr", "C", "C", "C", "C", "C", "C", "C", "Zr", "Zr", "Zr", "Zr", "Zr", "Zr", "Zr", "O", "O", "O", "O", "O", "O", "Ga", "Ga", "O", "Ga", "Ga", "Ga", "O", "O", "O", "O", "O", "Ga", "O", "Ga", "Ga", "O", "O", "O", "O", "O", "Ga", "Ga", "O", "O", "O", "Ga", "Ga", "Ga", "O", "O", "O", "Ga", "Ga", "Ga", "Ga", "Ga", "O", "O", "O", "O", "O", "O", "Ga", "Ga", "Ga", "Ga", "O", "O", "O", "O", "O", "O", "Ga", "Ga", "Ga", "Ga", "O", "O", "O", "O", "O", "O", "Ga", "Ga", "Ga", "Ga", "O", "O", "O", "O", "O", "O", "Ga", "Ga", "Ga", "Ga", "O", "O", "O", "O", "O", "O", "Ga", "Ga", "Ga", "Ga", "O", "O", "O", "O", "O", "O", "Ga", "Ga", "Ga", "Ga", "O", "O", "O", "O", "O", "O", "Ga", "Ga", "Ga", "Ga", "O", "O", "O", "O", "O", "O", "Ga", "Ga", "Ga", "Ga", "O", "O", "O", "O", "O", "O", "Ga", "Ga", "O", "O", "O", "O", "Ga", "Ga", "O", "O", "Ga", "Ga", "Zr", "O", "O", "O", "O", "O", "O", "Zr", "Zr", "Zr", "Zr", "Zr", "Zr", "Zr", "C", "C", "C", "C", "C", "C", "C", "Zr", "Zr", "Zr", "Zr", "Zr", "Zr", "Zr", "C", "C", "C", "C", "C", "C", "C", "Zr", "Zr", "Zr", "Zr", "Zr", "Zr", "Zr", "C", "C", "C", "C", "C", "C", "C", "Zr", "Zr", "Zr", "Zr", "Zr", "Zr", "Zr", "C", "C", "C", "C", "C", "C", "C"], "cartesian_positions_angstrom": [[2.827, 3.638, -16.689], [2.802, 10.42, -16.643], [5.727, 1.926, -16.651], [5.716, 8.726, -16.642], [5.713, 5.347, -16.647], [2.826, 7.034, -16.619], [2.842, 0.216, -16.607], [0.894, 3.632, -15.246], [3.812, 5.353, -15.23], [6.689, 10.443, -15.191], [3.818, 1.912, -15.192], [6.661, 7.039, -15.187], [3.766, 8.694, -15.181], [0.902, 0.237, -15.182], [1.876, 1.989, -14.033], [4.78, 3.644, -14.029], [1.853, 5.363, -14.009], [4.689, 10.323, -13.941], [4.871, 0.185, -13.937], [7.596, 8.769, -13.904], [4.778, 7.064, -13.822], [2.878, 3.796, -13.049], [5.7, 8.782, -12.964], [2.761, 10.366, -12.86], [5.726, 5.281, -12.772], [2.768, 6.893, -12.762], [5.701, 1.933, -12.671], [2.754, 0.404, -11.886], [2.828, 2.938, -11.399], [4.756, 7.103, -10.925], [5.551, 5.146, -10.851], [2.941, 7.026, -10.834], [0.465, 1.923, -10.831], [1.174, 3.726, -10.74], [1.262, 0.15, -10.714], [7.32, 8.151, -10.653], [7.028, 11.848, -10.628], [4.091, 3.992, -10.528], [7.254, 9.985, -10.434], [5.656, 9.724, -9.439], [5.705, 7.74, -9.269], [4.26, 10.932, -9.241], [2.806, 5.998, -9.243], [5.974, 5.84, -9.171], [5.706, 1.891, -9.076], [2.703, 2.134, -9.049], [2.686, 10.027, -9.057], [4.124, 0.98, -9.021], [2.974, 4.117, -8.937], [4.512, 7.84, -7.713], [7.102, 8.052, -7.693], [4.384, 11.863, -7.66], [2.866, 7.024, -7.678], [5.805, 4.898, -7.616], [1.319, 1.898, -7.628], [7.111, 11.859, -7.524], [1.556, 3.892, -7.585], [4.195, 4.045, -7.524], [7.399, 9.965, -7.463], [4.376, 10.862, -6.094], [4.331, 1.102, -6.046], [2.966, 4.085, -6.017], [5.669, 7.819, -6.092], [2.798, 9.912, -6.04], [5.952, 1.945, -6.109], [5.925, 9.809, -6.117], [2.752, 2.071, -6.09], [2.832, 6.028, -6.122], [5.859, 5.914, -6.089], [5.802, 4.873, -4.557], [2.89, 7.029, -4.557], [7.328, 10.013, -4.557], [1.364, 1.888, -4.557], [4.192, 3.996, -4.557], [4.5, 7.906, -4.557], [1.58, 3.888, -4.557], [7.111, 8.013, -4.557], [4.309, 0.045, -4.557], [4.382, 11.857, -4.557], [4.339, 10.824, -3.038], [4.352, 1.078, -3.038], [2.982, 4.062, -3.038], [5.709, 7.839, -3.038], [2.729, 9.947, -3.038], [5.962, 1.955, -3.038], [5.926, 9.839, -3.038], [2.766, 2.062, -3.038], [2.847, 5.996, -3.038], [5.844, 5.906, -3.038], [5.802, 4.873, -1.519], [2.89, 7.029, -1.519], [7.328, 10.013, -1.519], [1.364, 1.888, -1.519], [4.192, 3.996, -1.519], [4.5, 7.906, -1.519], [1.58, 3.888, -1.519], [7.111, 8.013, -1.519], [4.309, 0.045, -1.519], [4.382, 11.857, -1.519], [4.339, 10.824, 0.0], [4.352, 1.078, 0.0], [2.982, 4.062, 0.0], [5.709, 7.839, 0.0], [2.729, 9.947, 0.0], [5.962, 1.955, 0.0], [5.926, 9.839, 0.0], [2.766, 2.062, 0.0], [2.847, 5.996, 0.0], [5.844, 5.906, 0.0], [5.802, 4.873, 1.519], [2.89, 7.029, 1.519], [7.328, 10.013, 1.519], [1.364, 1.888, 1.519], [4.192, 3.996, 1.519], [4.5, 7.906, 1.519], [1.58, 3.888, 1.519], [7.111, 8.013, 1.519], [4.309, 0.045, 1.519], [4.382, 11.857, 1.519], [4.339, 10.824, 3.038], [4.352, 1.078, 3.038], [2.982, 4.062, 3.038], [5.709, 7.839, 3.038], [2.729, 9.947, 3.038], [5.962, 1.955, 3.038], [5.926, 9.839, 3.038], [2.766, 2.062, 3.038], [2.847, 5.996, 3.038], [5.844, 5.906, 3.038], [5.802, 4.873, 4.557], [2.89, 7.029, 4.557], [7.328, 10.013, 4.557], [1.364, 1.888, 4.557], [4.192, 3.996, 4.557], [4.5, 7.906, 4.557], [1.58, 3.888, 4.557], [7.111, 8.013, 4.557], [4.309, 0.045, 4.557], [4.382, 11.857, 4.557], [4.355, 10.928, 6.177], [4.275, 1.23, 6.024], [2.988, 4.032, 5.975], [5.626, 7.734, 6.05], [2.701, 10.087, 6.19], [5.891, 2.068, 5.909], [5.853, 9.778, 6.106], [2.689, 2.109, 6.003], [2.776, 5.946, 6.06], [5.796, 5.832, 6.122], [0.774, 1.775, 7.61], [7.224, 9.808, 7.548], [4.014, 3.864, 7.586], [4.275, 7.81, 7.593], [6.994, 7.93, 7.722], [1.807, 0.16, 7.723], [5.608, 4.909, 7.84], [2.686, 6.574, 7.823], [4.77, 0.974, 7.846], [1.201, 3.521, 8.089], [6.399, 11.768, 8.663], [2.858, 4.275, 9.082], [5.41, 7.332, 9.148], [3.371, 0.388, 10.465], [3.763, 7.354, 10.51], [6.259, 8.752, 10.554], [6.227, 5.821, 10.628], [0.472, 2.108, 10.635], [3.402, 10.637, 10.702], [4.409, 2.082, 11.645], [1.428, 0.468, 11.637], [1.359, 3.833, 11.659], [7.298, 10.614, 11.7], [4.345, 9.053, 11.754], [4.393, 5.662, 11.779], [7.265, 7.254, 11.841], [2.419, 2.184, 12.876], [5.308, 3.849, 12.892], [5.301, 0.464, 12.91], [2.426, 5.543, 12.944], [5.35, 10.679, 12.959], [2.429, 8.981, 12.987], [5.352, 7.252, 13.048], [3.388, 3.851, 14.336], [3.39, 0.465, 14.36], [0.489, 2.164, 14.378], [6.297, 8.975, 14.425], [3.385, 10.679, 14.42], [6.309, 5.557, 14.426], [3.412, 7.27, 14.434], [1.46, 0.473, 15.692], [7.257, 10.678, 15.711], [4.351, 8.974, 15.72], [1.458, 3.851, 15.689], [4.366, 2.164, 15.682], [7.266, 7.261, 15.728], [4.359, 5.556, 15.708], [5.324, 3.864, 17.067], [2.43, 2.168, 17.061], [5.332, 0.474, 17.072], [5.327, 7.266, 17.092], [2.428, 5.562, 17.08], [5.32, 10.675, 17.082], [2.418, 8.969, 17.091], [0.492, 2.166, 18.417], [3.399, 0.467, 18.421], [3.381, 10.67, 18.43], [6.293, 5.564, 18.426], [3.393, 3.864, 18.418], [6.286, 8.968, 18.432], [3.386, 7.266, 18.431], [4.358, 5.569, 19.774], [1.453, 3.871, 19.761], [4.359, 2.169, 19.761], [4.346, 8.972, 19.778], [7.254, 7.27, 19.777], [1.46, 0.465, 19.768], [7.254, 10.67, 19.778], [5.328, 3.867, 21.136], [2.427, 2.166, 21.131], [5.336, 0.467, 21.145], [5.316, 7.269, 21.153], [2.416, 5.574, 21.145], [5.316, 10.661, 21.152], [2.408, 8.966, 21.156]]}, "structure_relaxed_in_r2scan": {"lattice_angstrom": [[5.808, 0.0, 0.0], [2.884, 11.902, 0.0], [-2.243, -1.457, 38.993]], "species": ["Zr", "Zr", "Zr", "Zr", "Zr", "Zr", "Zr", "C", "C", "C", "C", "C", "C", "C", "Zr", "Zr", "Zr", "Zr", "Zr", "Zr", "Zr", "O", "O", "O", "O", "O", "O", "Ga", "Ga", "O", "Ga", "Ga", "Ga", "O", "O", "O", "O", "O", "Ga", "O", "Ga", "Ga", "O", "O", "O", "O", "O", "Ga", "Ga", "O", "O", "O", "Ga", "Ga", "Ga", "O", "O", "O", "Ga", "Ga", "Ga", "Ga", "Ga", "O", "O", "O", "O", "O", "O", "Ga", "Ga", "Ga", "Ga", "O", "O", "O", "O", "O", "O", "Ga", "Ga", "Ga", "Ga", "O", "O", "O", "O", "O", "O", "Ga", "Ga", "Ga", "Ga", "O", "O", "O", "O", "O", "O", "Ga", "Ga", "Ga", "Ga", "O", "O", "O", "O", "O", "O", "Ga", "Ga", "Ga", "Ga", "O", "O", "O", "O", "O", "O", "Ga", "Ga", "Ga", "Ga", "O", "O", "O", "O", "O", "O", "Ga", "Ga", "Ga", "Ga", "O", "O", "O", "O", "O", "O", "Ga", "Ga", "Ga", "Ga", "O", "O", "O", "O", "O", "O", "Ga", "Ga", "O", "O", "O", "O", "Ga", "Ga", "O", "O", "Ga", "Ga", "Zr", "O", "O", "O", "O", "O", "O", "Zr", "Zr", "Zr", "Zr", "Zr", "Zr", "Zr", "C", "C", "C", "C", "C", "C", "C", "Zr", "Zr", "Zr", "Zr", "Zr", "Zr", "Zr", "C", "C", "C", "C", "C", "C", "C", "Zr", "Zr", "Zr", "Zr", "Zr", "Zr", "Zr", "C", "C", "C", "C", "C", "C", "C", "Zr", "Zr", "Zr", "Zr", "Zr", "Zr", "Zr", "C", "C", "C", "C", "C", "C", "C"], "cartesian_positions_angstrom": [[2.774, 3.629, -16.634], [2.756, 10.402, -16.566], [5.672, 1.91, -16.602], [5.664, 8.708, -16.588], [5.66, 5.338, -16.596], [2.772, 7.021, -16.57], [2.794, 0.201, -16.562], [0.851, 3.617, -15.166], [3.767, 5.34, -15.155], [6.628, 10.428, -15.081], [3.77, 1.89, -15.086], [6.617, 7.025, -15.105], [3.722, 8.704, -15.076], [0.831, 0.213, -15.061], [1.802, 2.002, -14.0], [4.728, 3.658, -13.98], [1.829, 5.354, -13.961], [4.718, 10.302, -13.906], [4.82, 0.193, -13.868], [7.543, 8.726, -13.842], [4.746, 7.066, -13.779], [2.827, 3.785, -12.984], [5.651, 8.767, -12.882], [2.47, 10.262, -12.483], [5.701, 5.264, -12.707], [2.736, 6.862, -12.694], [5.706, 1.942, -12.589], [2.743, 0.417, -11.809], [2.848, 2.923, -11.354], [4.747, 7.132, -10.866], [5.552, 5.153, -10.811], [2.936, 7.008, -10.794], [0.46, 1.94, -10.762], [1.209, 3.721, -10.657], [1.273, 0.183, -10.639], [7.332, 8.134, -10.564], [7.029, 11.909, -10.591], [4.116, 3.965, -10.484], [7.488, 10.027, -10.661], [5.83, 9.798, -9.37], [5.783, 7.796, -9.31], [4.356, 10.913, -9.215], [2.819, 5.976, -9.203], [5.985, 5.862, -9.146], [5.698, 1.918, -9.008], [2.714, 2.138, -8.975], [2.756, 10.041, -9.116], [4.129, 0.978, -9.006], [2.967, 4.104, -8.919], [4.546, 7.857, -7.718], [7.135, 8.042, -7.647], [4.382, 11.868, -7.631], [2.906, 7.032, -7.672], [5.81, 4.92, -7.609], [1.306, 1.896, -7.616], [7.121, 11.856, -7.516], [1.555, 3.898, -7.536], [4.202, 4.06, -7.503], [7.385, 9.963, -7.57], [4.359, 10.843, -6.098], [4.328, 1.086, -6.056], [2.966, 4.083, -6.027], [5.687, 7.84, -6.119], [2.762, 9.934, -6.065], [5.95, 1.936, -6.079], [5.923, 9.817, -6.102], [2.754, 2.068, -6.053], [2.845, 6.03, -6.109], [5.858, 5.926, -6.07], [5.802, 4.873, -4.557], [2.89, 7.029, -4.557], [7.328, 10.013, -4.557], [1.364, 1.888, -4.557], [4.192, 3.996, -4.557], [4.5, 7.906, -4.557], [1.58, 3.888, -4.557], [7.111, 8.013, -4.557], [4.309, 0.045, -4.557], [4.382, 11.857, -4.557], [4.339, 10.824, -3.038], [4.352, 1.078, -3.038], [2.982, 4.062, -3.038], [5.709, 7.839, -3.038], [2.729, 9.947, -3.038], [5.962, 1.955, -3.038], [5.926, 9.839, -3.038], [2.766, 2.062, -3.038], [2.847, 5.996, -3.038], [5.844, 5.906, -3.038], [5.802, 4.873, -1.519], [2.89, 7.029, -1.519], [7.328, 10.013, -1.519], [1.364, 1.888, -1.519], [4.192, 3.996, -1.519], [4.5, 7.906, -1.519], [1.58, 3.888, -1.519], [7.111, 8.013, -1.519], [4.309, 0.045, -1.519], [4.382, 11.857, -1.519], [4.339, 10.824, 0.0], [4.352, 1.078, 0.0], [2.982, 4.062, 0.0], [5.709, 7.839, 0.0], [2.729, 9.947, 0.0], [5.962, 1.955, 0.0], [5.926, 9.839, 0.0], [2.766, 2.062, 0.0], [2.847, 5.996, 0.0], [5.844, 5.906, 0.0], [5.802, 4.873, 1.519], [2.89, 7.029, 1.519], [7.328, 10.013, 1.519], [1.364, 1.888, 1.519], [4.192, 3.996, 1.519], [4.5, 7.906, 1.519], [1.58, 3.888, 1.519], [7.111, 8.013, 1.519], [4.309, 0.045, 1.519], [4.382, 11.857, 1.519], [4.339, 10.824, 3.038], [4.352, 1.078, 3.038], [2.982, 4.062, 3.038], [5.709, 7.839, 3.038], [2.729, 9.947, 3.038], [5.962, 1.955, 3.038], [5.926, 9.839, 3.038], [2.766, 2.062, 3.038], [2.847, 5.996, 3.038], [5.844, 5.906, 3.038], [5.802, 4.873, 4.557], [2.89, 7.029, 4.557], [7.328, 10.013, 4.557], [1.364, 1.888, 4.557], [4.192, 3.996, 4.557], [4.5, 7.906, 4.557], [1.58, 3.888, 4.557], [7.111, 8.013, 4.557], [4.309, 0.045, 4.557], [4.382, 11.857, 4.557], [4.345, 10.946, 6.189], [4.272, 1.23, 6.03], [2.988, 4.036, 5.983], [5.597, 7.727, 6.088], [2.696, 10.092, 6.184], [5.899, 2.038, 5.91], [5.84, 9.798, 6.089], [2.7, 2.108, 5.962], [2.766, 5.949, 6.045], [5.784, 5.833, 6.107], [0.73, 1.778, 7.647], [7.198, 9.829, 7.53], [3.989, 3.873, 7.576], [4.277, 7.796, 7.617], [6.972, 7.957, 7.683], [1.791, 0.174, 7.72], [5.58, 4.917, 7.847], [2.668, 6.617, 7.81], [4.744, 0.99, 7.852], [1.174, 3.529, 8.057], [6.391, 11.771, 8.682], [2.796, 4.338, 9.043], [5.433, 7.322, 9.203], [3.384, 0.356, 10.478], [3.8, 7.319, 10.511], [6.285, 8.765, 10.572], [6.226, 5.823, 10.659], [0.472, 2.08, 10.658], [3.399, 10.612, 10.728], [4.431, 2.038, 11.707], [1.419, 0.44, 11.675], [1.355, 3.805, 11.716], [7.3, 10.572, 11.743], [4.341, 9.041, 11.793], [4.412, 5.659, 11.845], [7.264, 7.232, 11.883], [2.431, 2.159, 12.892], [5.317, 3.824, 12.909], [5.31, 0.448, 12.938], [2.437, 5.534, 12.961], [5.35, 10.652, 12.979], [2.436, 8.967, 13.005], [5.36, 7.234, 13.066], [3.394, 3.832, 14.394], [3.406, 0.442, 14.408], [0.502, 2.141, 14.432], [6.307, 8.963, 14.475], [3.402, 10.657, 14.466], [6.318, 5.545, 14.482], [3.419, 7.255, 14.486], [1.477, 0.46, 15.69], [7.269, 10.657, 15.713], [4.366, 8.964, 15.723], [1.474, 3.835, 15.687], [4.379, 2.149, 15.686], [7.279, 7.243, 15.729], [4.377, 5.542, 15.714], [5.345, 3.845, 17.088], [2.45, 2.15, 17.082], [5.352, 0.456, 17.095], [5.348, 7.25, 17.119], [2.451, 5.548, 17.103], [5.343, 10.658, 17.106], [2.439, 8.956, 17.115], [0.518, 2.153, 18.418], [3.424, 0.454, 18.422], [3.409, 10.656, 18.431], [6.321, 5.553, 18.429], [3.417, 3.851, 18.418], [6.313, 8.958, 18.435], [3.412, 7.254, 18.435], [4.389, 5.556, 19.755], [1.484, 3.857, 19.74], [4.391, 2.154, 19.741], [4.381, 8.958, 19.764], [7.288, 7.258, 19.762], [1.491, 0.45, 19.747], [7.284, 10.654, 19.763], [5.368, 3.861, 21.135], [2.468, 2.153, 21.13], [5.37, 0.45, 21.146], [5.357, 7.263, 21.155], [2.459, 5.567, 21.148], [5.351, 10.652, 21.155], [2.448, 8.959, 21.161]]}}], "notes_on_the_results": {"notes": ["in cell 1 one or more of the contact's atoms have at least four O neighbours, as in their oxide, which the mixed layer's thickness can miss; the barrier is that of this reacted interface", "in cell 1 the two interfaces together hold much more O than the semiconductor's formula gives, as the search could add and remove atoms; a real contact with less O to draw on could have another barrier", "at electron barriers under 0.31 eV the Fermi level is inside r²SCAN's own conduction band, whose electrons may hold the barrier up", "in its cell the two crystals have mixed, so the interface isn't abrupt: the barrier there is that of the mixed layer found, and not of the contact's own crystal and face, and the interface energy includes the heat of that reaction, as far as this thin cell and short search let it go", "the search could add or remove atoms at the chemical potentials given, as if from a reservoir, and the interface energy includes what that gained; had the two crystals been their only source, with pure elements left over, the same cells would give 0.39 J/m², or less if those elements reacted in turn", "the valence edge is the highest level on the k-mesh, without spin–orbit coupling, so the gap and the hole barrier may be a little over this method's converged values"]}, "run_times": ["structure search with the learned potential PET-MAD (224 atoms): 712 s on 16 vCPUs (AMD EPYC).", "r²SCAN relaxation (224 atoms): 1,493 s on 16 vCPUs (Intel Xeon).", "r²SCAN single point (224 atoms): 959 s on 16 vCPUs (AMD EPYC)."]}